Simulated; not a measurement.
{"formula": "HfRhPt2", "space_group": "P4/mmm", "property": "optical response and colour of a metal", "method": {"name": "r²SCAN", "program": "dft", "known_error": "In our tests on 21 metals, its reflectance near 633 nm missed the measured one by 4 percentage points in the median, but by 19 to 28 in copper, TiN and AuAl₂, and in an earlier test by 38 in VN."}, "notes": ["The spectrum is that of independent particles, without local fields or spin–orbit coupling. The free electrons' damping isn't calculated, but taken as 0.1 eV. The transitions between bands are smeared by 0.1 eV, and their lifetimes, which would smooth peaks and dips, are left out.", "A reflectance is a flat surface's at normal incidence, and the colour is that of its mirror reflection in daylight. They and ε are means over polarisations. The film is free-standing and has that mean ε, and the sunlight is AM1.5G. The sphere is far smaller than the wavelength, and a value for a range is a mean over photon energy. The dip is the lowest clear local minimum from 390 to 750 nm, and its place is only rough.", "The lowest plasmon is taken as the first energy at which ε₁ rises through zero with an ε₂ under 2, or under 5 if that zero is sharp. The strongest peak of energy loss can lie far higher. Over 8 eV ε₁ often grazes zero, so the plasmon can be many eV wide, and another zero could have counted. Its energy hasn't been tested against measurement."], "values": {"unscreened_plasma_energy_of_free_electrons_eV": 4.64, "least_unscreened_plasma_energy_over_polarisations_eV": 4.54, "polarisation_of_plasmon_and_onset": "none, as they are those of the mean ε", "lowest_plasmon_eV": 13.3, "interband_onset_eV": null, "reflectance_percent": {"450 nm": 57, "550 nm": 48, "633 nm": 53, "650 nm": 53}, "permittivity_at_633_nm": {"ε1": 12, "ε2": 26}, "dip_in_reflectance": {"wavelength_nm": 550, "reflectance_percent": 48}, "interband_ε2": {"0.5 eV": 15, "0.75 eV": 27, "1 eV": 20, "1.25 eV": 21, "1.5 eV": 20, "2 eV": 25, "3 eV": 30, "5 eV": 11}, "colour_CIELAB": {"L*": 76, "a*": 5, "b*": -7, "C*": 8}, "sunlight_absorbed_by_an_opaque_piece_percent": 46, "daylight_through_a_10_nm_film_percent": 20, "width_of_hyperbolic_range_eV": 0.0, "absorption_of_a_small_sphere_in_water_um2_per_um3": {"400 to 700 nm": 7.4, "700 to 1350 nm": 4.4}, "mean_interband_ε2_from_800_to_2500_nm": 22}, "structure": {"cell": {"a": 3.939, "c": 4.035}, "sites": [["Hf", "1a", 0, 0, 0], ["Rh", "1c", 0.5, 0.5, 0], ["Pt", "2e", 0, 0.5, 0.5]], "relaxed_in": "r²SCAN", "starting_structure": "a calculated one from the Alexandria database"}, "ground_state": {"method": "r²SCAN", "program": "dft", "energy_above_hull_meV_per_atom": 0, "magnetic_order": "none"}, "notes_on_the_results": {"notes": ["The free electrons' plasma energy is 4.64 eV (4.5 across c and 4.8 along c). The mean ε₁ first rises through zero at 0.89 eV, but with an ε₂ of 26 that is too damped to count as a plasmon. The lowest zero that is sharp, or has little loss, is the plasmon at 13.30 eV.", "Up to 8 eV, the mean ε₂ of the transitions between bands has local peaks of 27 at 0.8 eV, 26 at 1.9 eV and 30 at 3.0 eV. It is already over 1 at 0.3 eV, the lowest energy that is looked at, so no onset is given. A clear window, in which it stays under 1 just above the plasmon, is looked for only where the plasmon lies under 5 eV.", "At 633 nm, depending on the polarisation, it reflects 54% across c and 52% along c, a contrast of 2 points.", "Between 0.5 and 5 eV, a small sphere of it in water absorbs with its most prominent peak at 2.16 eV, where its cross-section for each volume is 7.7 μm² per μm³ and ε is 9.9 + 20i for the polarisation that absorbs most. By 5 eV that cross-section has risen further, to 42. The sphere's plasmon needs ε₁ near −3.5 and a small ε₂.", "From 3.36 eV to 4.16 eV, ε₁ is negative for one polarisation and positive for another, and that is the widest of several such stretches. But to count as hyperbolic it has to be larger in size than ε₂ in both, and no such range is 0.05 eV wide. Within that stretch it comes nearest at 3.96 eV, where ε is −4.9 + 21i across c and 2.7 + 17i along c."]}, "run_times": {"this_property": ["r²SCAN single point with independent-particle optics (4 atoms, 896 k-points, 448-point k-mesh for the optics, 80 bands, k·p interpolation between the k-points): 49 s on 4 vCPUs (Intel Xeon)."]}}